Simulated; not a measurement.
{"formula": "NiIn2GeO6", "space_group": "R3", "property": "band gap", "method": {"name": "HSE06, without phonons or spin–orbit coupling", "program": "dft", "known_error": "In our tests on 44 magnetic insulators of 3d metals, HSE06 missed the measured gap, mostly an edge of absorption, by 0.7 eV on average, and was usually too wide."}, "notes": ["Whether the gap is direct is judged in the zone of the magnetic cell, which is twice as large as the crystal's primitive cell and folds its bands.", "Excitations within a partly filled d shell can absorb light far below this gap.", "HSE06 with spin–orbit coupling isn't set up here for magnets.", "Spin–orbit coupling, which is left out, may change this gap.", "The remaining notes are on the crystal's structure and ground state.", "r²SCAN+U can choose the wrong magnetic order, or give one to a crystal that really has none."], "values": {"band_gap_eV": 3.24, "gap_type": "indirect", "least_direct_gap_eV": 3.27, "band_gap_with_spin_orbit_eV": null, "sizes_of_the_largest_moments_within_atomic_spheres_μB": {"Ni": 1.71}}, "structure": {"cell": {"a": 5.249, "c": 13.786}, "sites": [["Ni", "3a", 0, 0, 0], ["In", "3a", 0, 0, 0.2161], ["In", "3a", 0, 0, 0.7192], ["Ge", "3a", 0, 0, 0.506], ["O", "9b", 0.0277, 0.7292, 0.5972], ["O", "9b", 0.0493, 0.3364, 0.1039]], "relaxed_in": "r²SCAN+U (U = 2.4 eV on Ni)", "starting_structure": "a calculated one from the Alexandria database"}, "ground_state": {"method": "r²SCAN+U", "program": "dft", "energy_above_hull_meV_per_atom": 51, "band_gap_eV": 2.28, "magnetic_order": "antiferromagnetic"}, "run_times": {"this_property": ["HSE06 single point with band energies (20 atoms, 32 k-points, bands at 1 k-point, spin-polarised): 34 s on 16 vCPUs (AMD EPYC)."]}}